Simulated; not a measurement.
{"formula": "Zr4TaFe5", "space_group": "P4/mmm", "property": "plasma frequency and Fermi velocity", "method": {"name": "r²SCAN", "program": "The DFT code and BoltzTraP2 26.3.1", "known_error": "In our tests on 28 metals, its plasma frequencies missed the measured ones by 13% in the median and were mostly too high, most of all in the magnets Fe and FeSn, at 1.7 and 2.6 times the measured."}, "notes": ["BoltzTraP2 interpolated the bands from 2079 irreducible k-points. The sums over the Fermi surface are at 300 K, without spin–orbit coupling, averaged over magnetic domains. The plasma frequency is Drude's, unscreened. All electrons are taken to have one mean free path λ, which isn't calculated. Correlations that make electrons heavier are left out.", "These are the figures of the magnetic order that is given, and can change much with that order.", "The remaining notes are on the crystal's structure and ground state.", "r²SCAN puts the magnetic metals Cr, Fe and Co too low in energy beside many of their compounds, so one that has been made can seem unstable, most of all where that element is among its competing phases.", "r²SCAN can give a metal moments that are too large, or that the real one lacks, and can choose the wrong order."], "caution": "The crystal's structure or ground state is in some doubt; see the notes after the results.", "structure": {"cell": {"a": 3.14, "c": 15.961}, "sites": [["Zr", "2g", 0, 0, 0.1978], ["Zr", "2g", 0, 0, 0.3991], ["Ta", "1a", 0, 0, 0], ["Fe", "1d", 0.5, 0.5, 0.5], ["Fe", "2h", 0.5, 0.5, 0.091], ["Fe", "2h", 0.5, 0.5, 0.2969]], "relaxed_in": "r²SCAN", "starting_structure": "a guess, made by putting other elements into a known structure and scaling its cell"}, "values": {"plasma_frequency_eV": 3.14, "rms_fermi_velocity_1e5_m_per_s": 3.58, "resistivity_times_mean_free_path_1e-16_ohm_m2": 19.1, "lowest_plasma_frequency_eV": 2.65, "highest_plasma_frequency_eV": 3.36, "resistivity_times_mean_free_path_along_best_axis_1e-16_ohm_m2": 16.8, "resistivity_times_mean_free_path_along_worst_axis_1e-16_ohm_m2": 26.3}, "ground_state": {"method": "r²SCAN", "program": "dft", "energy_above_hull_meV_per_atom": 120, "magnetic_order": "antiferromagnetic"}, "notes_on_the_results": {"notes": ["The plasma frequency is 3.36 eV in the ab plane and 2.65 along c, with a root mean square of 3.14. On their own k-mesh, these sums have 0.46 states per eV and atom at the Fermi level.", "The resistivity times λ is 16.8 × 10⁻¹⁶ Ω m² in the ab plane and 26.3 along c, with a harmonic mean of 19.1.", "The remaining notes are on the crystal's structure and ground state.", "In its magnetic order, a distortion strains the crystal by up to 1.0%, which is averaged out in the structure that is given."]}, "run_times": {"this_property": ["r²SCAN single point with band energies, 18 runs (20 atoms, 256 k-points, spin-polarised): from 71 s (bands at 272 k-points) to 5.4 min (bands at 320 k-points) on 16 vCPUs, summing to 58 min.", "BoltzTraP2, band interpolation and Boltzmann transport, 5 runs (20 atoms): from 4 s (30 bands, 64 irreducible k-points) to 36 s (32 bands, 2,079 irreducible k-points) on 4 vCPUs (AMD EPYC), summing to 60 s.", "Together these used 16 vCPU-hours."]}}